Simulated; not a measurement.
{"formula": "Y8SeS3", "space_group": "R-3m", "property": "magnetic ground state among collinear orders", "method": {"name": "r²SCAN+rVV10", "program": "dft", "known_error": "On metals with no moment on V to Ni or in an f shell in our tests, it told rightly whether a magnet has a net moment or is an antiferromagnet in 4 of 7, gave moments to 7 of 18 that have no magnetic order, and made weak magnets' moments several times too large. Its competing phases and elements may have used any of our builds. Put on one zero, their energies agreed within 0.13 meV per atom in nine of ten, but about one magnetic run in fifty ended in another state."}, "notes": ["The moments are spins alone, and a site's is that within a sphere whose radius is about 0.4 of its atom's shortest bond.", "A label such as Y1 counts that element's sites, in the structure's order."], "caution": "Some of these results are doubtful; see the notes after them.", "structure": {"cell": {"a": 7.614, "c": 18.85}, "sites": [["Y", "6c", 0, 0, 0.2474], ["Y", "18h", 0.1621, 0.8379, 0.579], ["Se", "3a", 0, 0, 0], ["S", "9e", 0.5, 0, 0]], "relaxed_in": "r²SCAN+rVV10", "starting_structure": "a calculated one from the Alexandria database"}, "values": {"magnetic_order": "antiferromagnetic", "kind_of_order_is_decided_in_this_method": true, "net_moment_μB_per_formula_unit": 0.0, "site_moments_μB": {"Y1": [0.1, -0.1], "Y2": [0.1, -0.1]}, "list_of_orders": [{"order": "the ground state's order", "energy_meV_per_magnetic_atom": -8.2}, {"order": "no moments", "energy_meV_per_magnetic_atom": 0}]}, "ground_state": {"method": "r²SCAN+rVV10", "program": "dft", "energy_above_hull_meV_per_atom": 51}, "notes_on_the_results": {"notes": ["By their coarse meshes of k-points, the list's energies can be several meV off.", "Spins are opposed in all of the Y2–Y2 pairs at 3.66 Å and in none at 3.70 Å. The spins form alternating (001) layers, 3.0 to 3.3 Å apart. The pairs that Se or S bridges at over 140° are Y–S–Y at 5.46 Å (180°), all opposed; and Y–Se–Y at 5.60 Å (180°), all opposed. Only some starts reach its moments, and DFT often gives such a metal moments that the real one lacks, so this one's may not be real.", "This is the lowest state found from eight collinear starts. The list's distances and energies, per Y, are from rougher runs with fewer k-points, on the structure relaxed from parallel spins. With the two compared states relaxed and with the full k-points, this state lies 10.7 meV per Y below the state without moments."]}}